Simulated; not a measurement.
{"formula": "CuGaTeSe", "space_group": "Cc", "property": "surface energy and band edges", "of": {"face": "(1 1 0)", "terminations": ["Cu, with Te at 0.64 Å beneath it as cut", "Te, with Ga at 0.81 Å beneath it as cut"]}, "method": {"name": "r²SCAN+rVV10 on a slab, with HSE06 for the band edges that are marked so", "program": "dft", "known_error": "In our tests on ten faces, ionisation energies were on average 0.4 eV off in HSE06 and 0.8 in r²SCAN, and up to 1.1 and 1.7 too low (MgO), and seven faces' affinities 0.3 and 0.4 eV off on average, and up to 0.9 and 1.2; the surface energy is untested."}, "notes": ["The cut breaks 5.4 Cu–Te (2.55 Å), 2.7 Cu–Se (2.40 Å) and 2.7 Ga–Te (2.62 Å) bonds per nm², for the two new faces together.", "The slab's two sides differ, so its energy and stress are their means, and any pair of numbers is in the order of the terminations.", "The slab is bare and stoichiometric. A learned potential (PET-OMat) chose its cut and starting positions, from which r²SCAN+rVV10 relaxed it, with its middle held. A reconstruction may have been missed.", "The values leave out spin–orbit coupling.", "The remaining notes are on the crystal's structure and ground state.", "r²SCAN+rVV10 puts Cu's and Ag's filled d levels too high, so such a compound's gap is typically 0.6 to 1.1 eV too narrow, and can close."], "caution": "Some of these results are doubtful; see the notes after them.", "structure": {"cell": {"a": 8.189, "b": 8.187, "c": 7.026, "beta": 125.01}, "sites": [["Cu", "4a", 0, 0.138, 0], ["Ga", "4a", 0.0242, 0.3854, 0.4995], ["Te", "4a", 0.1337, 0.1195, 0.7503], ["Se", "4a", 0.1417, 0.3725, 0.2492]], "relaxed_in": "r²SCAN+rVV10", "starting_structure": "a calculated one from the Open Quantum Materials Database", "slab": {"atoms": 32, "thickness_A": 20.8, "surface_cell": {"a": 5.79, "b": 7.03, "gamma": 113.9}}}, "values": {"mean_surface_energy_J_per_m2": 0.58, "ionisation_energy_eV": [4.89, 4.89], "electron_affinity_eV": [4.22, 4.22], "ionisation_energy_hse06_eV": [5.33, 5.3], "electron_affinity_hse06_eV": [3.97, 3.94], "mean_tensile_surface_stress_averaged_over_directions_N_per_m": 0.5, "outer_atoms_move_out_from_slab_middle_A": [{"Cu": -1.05}, {"Te": 0.03}]}, "ground_state": {"method": "r²SCAN+rVV10", "program": "dft", "energy_above_hull_meV_per_atom": 14, "magnetic_order": "none"}, "notes_on_the_results": {"notes": ["Relaxing moves Cu atoms by up to 1.3 Å, so the values are of a face that has rearranged, and may no longer end as it was cut.", "Another cut of this face gives 0.6 J/m², as the mean of its two sides."]}, "run_times": {"this_property": ["The learned potential PET-OMat, first guess at the structure, which DFT may not use (8 atoms): 10 s on 4 vCPUs (AMD EPYC).", "The learned potential PET-OMat, screening and relaxations of candidate slabs, 3 runs (at most 128 atoms): from 51 s (1 face) to 5.8 min (14 faces) on 16 vCPUs (AMD EPYC), summing to 7.6 min.", "r²SCAN+rVV10 relaxation in a fixed cell, 12 runs (16 k-points, cell with vacuum): from 43 s (24 atoms, 5 steps) to 84 s (40 atoms, 7 steps) on 16 vCPUs (AMD EPYC), summing to 11 min.", "r²SCAN+rVV10 single point, 20 runs (cell with vacuum): from 17 s (24 atoms, 9 k-points) to 55 s (32 atoms, 20 k-points) on 16 vCPUs (AMD EPYC), summing to 12 min.", "r²SCAN+rVV10 single point, 5 runs: from 30 s (8 atoms, 140 k-points) to 60 s (24 atoms, 9 k-points, cell with vacuum) on 4 vCPUs (AMD EPYC), summing to 3.6 min.", "r²SCAN+rVV10 single point with band energies, 6 runs (cell with vacuum): from 61 s (32 atoms, 20 k-points, bands at 29 k-points) to 1.7 min (40 atoms, 16 k-points, bands at 20 k-points) on 16 vCPUs (AMD EPYC), summing to 8.0 min.", "r²SCAN+rVV10 single point with band energies, 2 runs (8 atoms, bands at 1 k-point): 14 s (75 k-points) and 18 s (100 k-points) on 4 vCPUs (AMD EPYC).", "HSE06 single point with band energies (8 atoms, 75 k-points, bands at 2 k-points): 36 s on 16 vCPUs (AMD EPYC).", "HSE06 single point, 6 runs (24 atoms, 9 k-points, cell with vacuum): 8.0 to 16 min each on 16 vCPUs (AMD EPYC), summing to 66 min.", "Together these used 28 vCPU-hours.", "These runs were for 6 cuts of its faces together."]}}